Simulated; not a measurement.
{"formula": "PtF4", "space_group": "Fdd2", "property": "point defect", "of": {"defect": "interstitial Li"}, "method": {"name": "HSE06 supercell at one k-point, with the atoms held where r²SCAN left them after a search in PBEsol, and corrected for its size", "program": "VASP 6.6.1, with our DFT code for the band gap and the permittivities, and pydefect 0.10.1 for the correction", "known_error": "This sort of defect wasn't checked systematically, but donors' levels deeper than 0.1 eV were 0.3 eV from measured ones on average, and anion vacancies' 0.5 eV."}, "notes": ["Charges from +1 to −1 were calculated, in a supercell of 60 atoms whose images lie 9.6 Å apart. There, at one mean-value k-point, away from Γ, VASP relaxed nine defect structures with PBEsol, and then, with r²SCAN, the best at each charge that the defect held. A relaxation stops, often at its first step in the second functional, once it is predicted to gain under 4 meV more in the first or 8 meV in the second, and that gain is counted. One that runs out of steps may have up to 50 meV left. The size correction (after Kumagai and Oba) uses a static permittivity of 3.4 to 5.0 by axis.", "Only its likeliest places were calculated, so a lower one may have been missed. Only the nearest neighbours are listed, so longer bonds may be left out.", "In such a compound of Pt, HSE06's gap may be too wide as well as too narrow, and the levels' depths err with it.", "The remaining notes are on the crystal's structure and ground state.", "In our tests on compounds of Rh, Ir, Pd, Pt or Au with oxygen or a halogen, the gap in r²SCAN was typically 30 to 50% narrower than HSE06's, which may itself be too wide.", "With spin–orbit coupling a gap in r²SCAN is usually too narrow, so it needn't be nearer the real one than the gap without."], "caution": "Some of these results are doubtful; see the notes after them.", "values": {"host_band_gap_eV": 3.43, "stable_charges": [1, 0], "transition_levels": [{"charges": "+1/0", "above_valence_band_eV": 2.33, "below_conduction_band_eV": 1.1}]}, "structure": {"cell": {"a": 9.289, "b": 9.564, "c": 5.739}, "sites": [["Pt", "8a", 0, 0, 0], ["F", "16b", 0.1181, 0.0858, 0.7768], ["F", "16b", 0.1199, 0.0878, 0.2601]], "relaxed_in": "r²SCAN", "starting_structure": "a measured one from the Crystallography Open Database"}, "ground_state": {"method": "r²SCAN", "program": "our DFT code", "energy_above_hull_meV_per_atom": 0, "magnetic_order": "none"}, "notes_on_the_results": {"notes": ["VASP then ran HSE06 on two of the defect's structures and on the perfect cell, with the atoms held. Those are the states that were stable in r²SCAN or might become so, and the hybrid hasn't tested any other charge. The valence-band top is the perfect cell's highest level, moved by r²SCAN's step from its k-point to the true top, and the gap of 3.4 eV is HSE06's by our DFT code. These values leave out spin–orbit coupling, which narrows the ground state's gap by 0.13 eV.", "As the Fermi level rises through the gap, the defect's charge goes from +1 to 0. (+1/0) lies 2.33 eV above the valence-band top and 1.10 eV below the conduction-band bottom. No negative state was found to be stable in the gap.", "Counting from the valence-band top, the study from r²SCAN's energies, in the same gap, has (+1/0) at 2.32 eV.", "At a charge of +1, it has 6 F at 1.94 to 2.07 Å. At a charge of 0, with one unpaired electron and 66% of the atoms' spin on one Pt, it has 6 F at 1.92 to 2.07 Å.", "At a charge of 0, HSE06 leaves a force of 1.6 eV/Å, net of any in the perfect cell, on an atom, so that state might gain up to some tenths of an eV by relaxing."]}, "run_times": {"this_property": ["Our DFT code, r²SCAN single point (10 atoms, 72 k-points): 7 s on 4 vCPUs (AMD EPYC).", "Our DFT code, HSE06 single point with band energies (10 atoms, 105 k-points, bands at 3 k-points): 53 s on 16 vCPUs (AMD EPYC).", "Our DFT code, r²SCAN single point with band energies (10 atoms, 189 k-points, bands at 4 k-points): 26 s on 4 vCPUs (Intel Xeon).", "Our DFT code, r²SCAN DFPT Γ-point phonons, permittivity and Born charges with their ground state (10 atoms, 5×5×5 k-mesh, further k-points of its own for the field's response): 24 s on 16 vCPUs (AMD EPYC).", "pydefect, finite-size charge corrections, 10 runs: 2 to 3 s each on 4 vCPUs (AMD EPYC), summing to 24 s.", "Its runs, timed or not, include those on the perfect crystal, and the semilocal search for the defect's structures."]}}